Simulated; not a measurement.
{"material": "amorphous SiO₂/largely crystalline HfO₂ with an oxide layer of 50% Mo and 50% Ti", "family": "dipole layers between amorphous silica and largely crystalline hafnia", "design": {"dopant": "Mo", "codopant": "Ti", "share": 50}, "added_cations_1e14_per_cm2": {"Mo": 3.63, "Ti": 3.63}, "method": "Learned potentials made this structure. NEP89 quenched the two films, and PET-MAD relaxed them, and then, with every mass set to 25 u, melted the middle of the stack at 5000 K, held it at 3200 K for 4.5 ps, cooled it to 1400 K in 9 ps and then to 100 K, and relaxed it. r²SCAN at 500 eV (PAW, Γ point, dipole correction) then relaxed it for up to 12 steps, towards 0.12 eV/Å. Atoms tagged 0 stayed where the potentials put them, and those tagged 2 moved as one body. The undoped stacks' and crystalline oxides' values were calculated beforehand in the DFT code, with the same PAW files. A threshold shift is the vacuum step of a blank, which is the same stack with a layer of HfO₂, less this stack's.", "check_against_measurements": "This method missed its check: for six elements, differences between mean shifts were 0.32 V off, where 0.25 was allowed and predicting no change gives 0.44. That supports a large change's direction, and not its size. The other quantities are unchecked. No measured shift was compared for Mo. Measured with Ti alone, in other stacks: about +0.25 V for 1 nm of its oxide (Maeng et al., Applied Physics Letters 96, 082905, 2010).", "limits": "There is no silicon channel, gate metal or fixed charge, and the layer was put at the interface by hand. The potentials have no explicit long-range electrostatics. PET-MAD's energies favour large dipoles more than r²SCAN's do, so it probably exaggerates differences between layers. The slab's free faces can set its gap. The melt's height is fixed by an assumed volume for each oxide, which the added thickness mostly repeats.", "note": "This is one small glass. Its step scatters from glass to glass by 0.6 to 1.2 V, depending on the layer, so only the mean of many is a prediction. A state's shares are as the DFT code divides it among the atoms, and another division would give other shares.", "zero_of_the_shifts": "The blank only adds HfO₂ to HfO₂, which should shift nothing, yet its vacuum step lies 0.26 ± 0.05 V from that of the stack with no layer, for an unknown cause. So the zero of these shifts is unsure by about that much, and those from the blank were mostly more negative than the measured ones.", "threshold_shift_of_all_cells_V": {"mean": -0.268, "standard_error": 0.067, "cells": 127, "mean_from_the_stack_with_no_layer": -0.002}, "r2SCAN": {"vacuum_step_hafnia_less_silica_eV": -1.121, "slab_gap_eV": 2.864, "highest_filled_state_shares": {"O": 0.95, "Si": 0.0, "Hf": 0.05, "Mo": 0.0, "Ti": 0.0}, "lowest_empty_state_shares": {"O": 0.36, "Si": 0.01, "Hf": 0.03, "Mo": 0.42, "Ti": 0.19}, "threshold_shift_V": -0.472, "largest_force_left_eV_per_angstrom": 0.082, "dopants": {"Mo": {"effective_coordination_number": 3.74, "oxygen_bond_angstrom": 1.761, "share_of_its_oxygens_on_Si": 0.19, "share_of_its_oxygens_on_Hf": 0.31}, "Ti": {"effective_coordination_number": 4.23, "oxygen_bond_angstrom": 1.86, "share_of_its_oxygens_on_Si": 0.12, "share_of_its_oxygens_on_Hf": 0.65}}, "Si_O_Si_bridges": 45, "oxygens_on_one_Si": 6, "O_O_bonds": 0}, "structure_from_the_learned_potentials": {"cell_angstrom": [10.5, 10.5, 30.0], "elements": "O O O Si O Si O Si O O O Si Si O Si O Si O O Si O O O Si Si O O O Si Si O Si O Si O Si O Si O Si O O Si O Si O O O O Si O O O O O O O O O O Si O Si O Si O O O O O Si O O O O O Hf O Hf Hf Hf Hf O O O O Hf O O Hf O O Hf O O Hf O O Hf O O O Hf O O O O Hf O Hf Hf O O O Hf O Hf O Hf O Hf O O Hf O O O O O O O O O O Hf Hf O Hf O Hf O O Hf O Mo O O O O Mo O Mo O Ti O Mo O Ti O O O Ti O O O O Ti O O O O O", "tags": "0001011001011100000101101101110001101010100110110100101011000011010100011111211122112121222222122211211121212212221112121112222121121121221221121111111111111111111111111111", "positions_angstrom": [[5.747, 2.725, 7.685], [1.735, 3.892, 5.716], [0.318, 4.396, 7.863], [6.225, 3.097, 9.158], [6.294, 5.914, 7.545], [4.472, 3.608, 11.477], [1.321, 3.709, 10.205], [0.259, 4.372, 6.235], [9.318, 0.576, 5.454], [5.678, 7.134, 12.088], [5.131, 6.697, 5.449], [8.666, 8.806, 12.527], [0.734, 4.923, 9.316], [0.557, 1.815, 11.982], [8.843, 1.992, 6.115], [10.344, 5.91, 5.832], [7.461, 5.685, 8.647], [9.013, 8.357, 6.094], [1.593, 8.544, 7.818], [6.444, 7.799, 10.824], [6.5, 4.325, 5.494], [5.475, 8.755, 9.944], [9.677, 10.042, 12.234], [5.953, 2.95, 6.096], [1.597, 7.778, 9.208], [3.455, 7.145, 13.511], [3.918, 0.04, 8.681], [10.03, 5.559, 10.236], [10.38, 6.925, 11.044], [4.164, 8.937, 9.047], [9.634, 3.344, 5.625], [9.035, 6.769, 6.296], [1.346, 0.962, 8.487], [1.53, 3.097, 11.706], [3.226, 9.774, 12.569], [6.416, 5.857, 5.916], [0.189, 8.102, 9.943], [2.049, 9.017, 6.336], [6.684, 1.825, 10.05], [10.226, 0.905, 8.518], [7.112, 6.605, 9.946], [4.352, 7.884, 7.788], [3.193, 3.701, 6.444], [1.767, 6.169, 9.049], [4.671, 6.227, 12.969], [0.735, 9.336, 5.478], [2.901, 8.405, 9.984], [4.101, 5.066, 12.017], [9.304, 1.963, 7.684], [6.752, 1.797, 11.673], [8.743, 6.346, 7.869], [9.842, 10.011, 7.791], [10.472, 10.002, 15.79], [4.4, 3.028, 5.531], [8.794, 8.025, 16.564], [3.531, 5.275, 6.925], [4.936, 3.748, 9.919], [3.131, 2.702, 11.722], [7.236, 1.981, 5.78], [2.794, 10.474, 6.443], [9.833, 9.723, 6.191], [7.792, 6.409, 5.341], [9.69, 1.028, 11.606], [8.299, 1.738, 12.114], [3.943, 6.858, 6.551], [9.669, 0.952, 10.007], [7.516, 4.09, 8.964], [7.456, 8.889, 11.45], [2.828, 7.73, 5.738], [3.059, 2.506, 7.566], [2.815, 0.906, 7.796], [5.949, 0.482, 12.251], [10.355, 0.483, 18.529], [2.107, 0.41, 20.221], [8.759, 4.44, 12.801], [6.695, 6.57, 16.289], [0.534, 5.619, 24.229], [7.817, 7.76, 18.931], [7.623, 1.464, 20.527], [0.702, 6.828, 20.505], [2.284, 8.283, 23.124], [7.532, 5.62, 24.229], [1.148, 7.508, 16.27], [4.059, 5.29, 19.09], [7.534, 6.872, 22.645], [4.136, 8.004, 18.933], [9.283, 8.283, 23.127], [2.363, 9.719, 17.36], [7.531, 4.148, 22.841], [5.78, 3.032, 23.131], [0.532, 9.398, 22.841], [9.281, 4.472, 24.656], [7.534, 0.367, 24.235], [7.531, 1.621, 22.653], [4.197, 1.142, 14.462], [0.533, 0.366, 24.235], [5.787, 9.72, 24.656], [2.283, 4.47, 24.658], [9.264, 9.306, 19.451], [2.196, 2.816, 21.047], [7.535, 9.401, 22.838], [3.901, 2.802, 19.105], [5.675, 3.993, 19.292], [7.529, 2.778, 18.979], [5.778, 1.664, 24.607], [6.126, 9.286, 17.237], [2.281, 6.912, 24.596], [9.17, 4.04, 19.07], [5.782, 6.915, 24.599], [4.031, 5.619, 24.227], [3.784, 1.388, 20.526], [4.029, 4.146, 22.839], [9.281, 9.718, 24.659], [9.284, 1.662, 24.607], [2.343, 4.203, 19.45], [5.817, 5.394, 20.848], [0.516, 1.535, 20.459], [2.28, 1.66, 24.61], [2.313, 7.692, 17.863], [5.78, 4.474, 24.653], [6.94, 8.426, 15.682], [5.804, 2.55, 20.932], [5.886, 8.004, 20.861], [2.28, 3.029, 23.134], [0.532, 6.871, 22.643], [4.033, 6.872, 22.643], [2.285, 9.717, 24.654], [9.807, 3.344, 15.053], [9.285, 6.913, 24.601], [0.907, 8.527, 13.813], [9.428, 5.548, 20.373], [0.532, 1.619, 22.652], [7.422, 10.262, 19.438], [9.977, 6.221, 14.632], [9.281, 3.031, 23.132], [4.064, 6.721, 20.559], [4.03, 1.62, 22.651], [5.785, 8.283, 23.124], [9.205, 2.802, 20.945], [4.035, 0.367, 24.234], [4.037, 9.399, 22.84], [9.299, 8.018, 21.029], [7.519, 6.567, 20.576], [0.533, 4.146, 22.842], [10.056, 4.539, 13.883], [5.506, 4.235, 17.147], [3.26, 4.263, 15.626], [7.31, 5.317, 18.88], [1.493, 1.786, 16.502], [4.661, 10.406, 13.434], [5.436, 9.136, 14.406], [4.577, 5.242, 16.0], [3.778, 6.693, 16.655], [2.17, 8.118, 12.725], [2.349, 7.951, 21.02], [0.954, 0.281, 17.025], [0.53, 3.172, 19.073], [10.319, 7.954, 15.279], [0.496, 8.268, 18.991], [8.27, 8.747, 14.088], [2.28, 5.435, 20.997], [5.772, 9.133, 19.042], [9.424, 0.267, 20.846], [5.801, 3.003, 12.226], [9.297, 7.362, 12.118], [5.349, 5.584, 14.29], [8.11, 6.434, 17.472], [9.348, 5.171, 17.399], [1.139, 4.146, 12.88], [4.938, 0.041, 19.684], [1.337, 6.812, 11.754], [1.508, 5.986, 18.707]]}, "structure_after_r2SCAN": {"cell_angstrom": [10.5, 10.5, 30.0], "elements": "O O O Si O Si O Si O O O Si Si O Si O Si O O Si O O O Si Si O O O Si Si O Si O Si O Si O Si O Si O O Si O Si O O O O Si O O O O O O O O O O Si O Si O Si O O O O O Si O O O O O Hf O Hf Hf Hf Hf O O O O Hf O O Hf O O Hf O O Hf O O Hf O O O Hf O O O O Hf O Hf Hf O O O Hf O Hf O Hf O Hf O O Hf O O O O O O O O O O Hf Hf O Hf O Hf O O Hf O Mo O O O O Mo O Mo O Ti O Mo O Ti O O O Ti O O O O Ti O O O O O", "tags": "0001011001011100000101101101110001101010100110110100101011000011010100011111211122112121222222122211211121212212221112121112222121121121221221121111111111111111111111111111", "positions_angstrom": [[5.747, 2.725, 7.685], [1.735, 3.892, 5.716], [0.318, 4.396, 7.863], [6.259, 3.068, 9.169], [6.294, 5.914, 7.545], [4.646, 3.614, 11.567], [1.431, 3.735, 10.186], [0.259, 4.372, 6.235], [9.318, 0.576, 5.454], [5.763, 7.315, 12.089], [5.131, 6.697, 5.449], [8.822, 8.842, 12.492], [0.788, 4.933, 9.312], [0.716, 1.836, 11.933], [8.843, 1.992, 6.115], [10.344, 5.91, 5.832], [7.461, 5.685, 8.647], [9.013, 8.357, 6.094], [1.593, 8.544, 7.818], [6.551, 7.857, 10.782], [6.5, 4.325, 5.494], [5.583, 8.803, 9.883], [9.836, 10.083, 12.226], [5.953, 2.95, 6.096], [1.665, 7.785, 9.213], [3.674, 7.06, 13.644], [3.918, 0.04, 8.681], [10.14, 5.578, 10.3], [10.555, 6.921, 11.134], [4.229, 8.95, 9.038], [9.634, 3.344, 5.625], [9.035, 6.769, 6.296], [1.346, 0.962, 8.487], [1.663, 3.139, 11.693], [3.634, 9.61, 12.54], [6.416, 5.857, 5.916], [0.304, 8.104, 10.023], [2.049, 9.017, 6.336], [6.753, 1.793, 10.052], [10.226, 0.905, 8.518], [7.118, 6.581, 9.952], [4.352, 7.884, 7.788], [3.193, 3.701, 6.444], [1.811, 6.179, 9.011], [4.994, 6.296, 13.092], [0.735, 9.336, 5.478], [2.986, 8.391, 9.974], [4.47, 5.06, 12.211], [9.304, 1.963, 7.684], [6.915, 1.758, 11.679], [8.743, 6.346, 7.869], [9.842, 10.011, 7.791], [11.192, 10.107, 15.947], [4.4, 3.028, 5.531], [9.383, 8.208, 16.489], [3.531, 5.275, 6.925], [5.027, 3.749, 9.983], [3.259, 2.782, 11.753], [7.236, 1.981, 5.78], [2.794, 10.474, 6.443], [9.833, 9.723, 6.191], [7.792, 6.409, 5.341], [9.833, 1.065, 11.601], [8.471, 1.831, 12.094], [3.943, 6.858, 6.551], [9.712, 0.962, 10.01], [7.516, 4.09, 8.964], [7.696, 8.853, 11.313], [2.828, 7.73, 5.738], [3.059, 2.506, 7.566], [2.815, 0.906, 7.796], [6.276, 0.394, 12.338], [11.18, 0.706, 18.659], [2.943, 0.648, 20.372], [8.939, 4.606, 13.24], [7.351, 6.682, 16.446], [1.392, 5.842, 24.377], [8.701, 7.972, 19.031], [8.474, 1.699, 20.674], [1.546, 7.075, 20.657], [3.144, 8.506, 23.272], [8.391, 5.842, 24.377], [1.91, 7.676, 16.376], [4.91, 5.508, 19.248], [8.393, 7.095, 22.793], [4.935, 8.218, 19.078], [10.142, 8.506, 23.275], [3.145, 9.931, 17.426], [8.39, 4.371, 22.989], [6.639, 3.255, 23.279], [1.391, 9.621, 22.989], [10.14, 4.694, 24.804], [8.393, 0.59, 24.383], [8.39, 1.844, 22.801], [4.388, 1.104, 14.375], [1.392, 0.589, 24.383], [6.646, 9.943, 24.804], [3.142, 4.692, 24.807], [10.097, 9.542, 19.612], [3.041, 3.052, 21.193], [8.394, 9.623, 22.986], [4.736, 3.023, 19.254], [6.516, 4.21, 19.432], [8.394, 3.001, 19.119], [6.637, 1.887, 24.756], [6.86, 9.478, 17.389], [3.14, 7.135, 24.745], [10.013, 4.288, 19.209], [6.642, 7.138, 24.747], [4.89, 5.842, 24.375], [4.619, 1.628, 20.682], [4.888, 4.369, 22.987], [10.14, 9.941, 24.807], [10.143, 1.885, 24.756], [3.188, 4.437, 19.601], [6.672, 5.614, 20.999], [1.365, 1.776, 20.604], [3.139, 1.882, 24.758], [3.115, 7.912, 17.968], [6.639, 4.697, 24.801], [7.417, 8.53, 15.772], [6.658, 2.769, 21.07], [6.74, 8.231, 20.976], [3.14, 3.252, 23.282], [1.391, 7.094, 22.792], [4.892, 7.095, 22.792], [3.144, 9.94, 24.802], [10.271, 3.515, 15.331], [10.144, 7.136, 24.749], [1.279, 8.639, 13.802], [10.268, 5.778, 20.525], [1.391, 1.842, 22.8], [8.242, 10.472, 19.618], [10.585, 6.357, 14.788], [10.14, 3.254, 23.281], [4.896, 6.943, 20.703], [4.889, 1.843, 22.8], [6.644, 8.506, 23.273], [10.056, 3.04, 21.083], [4.894, 0.59, 24.382], [4.896, 9.622, 22.989], [10.144, 8.252, 21.172], [8.362, 6.792, 20.712], [1.392, 4.369, 22.99], [10.399, 4.663, 14.094], [6.311, 4.401, 17.278], [4.064, 4.389, 15.776], [8.135, 5.538, 19.021], [2.205, 1.948, 16.519], [4.976, 10.298, 13.511], [5.682, 9.16, 14.681], [5.353, 5.405, 16.146], [4.538, 6.852, 16.799], [2.487, 8.044, 12.725], [3.188, 8.185, 21.168], [1.706, 0.46, 17.117], [1.374, 3.418, 19.205], [11.027, 8.082, 15.441], [1.316, 8.499, 19.116], [8.32, 8.903, 14.002], [3.122, 5.665, 21.146], [6.571, 9.362, 19.2], [10.274, 0.507, 20.992], [5.944, 2.916, 12.265], [9.514, 7.387, 12.24], [5.916, 5.871, 14.354], [8.861, 6.663, 17.577], [10.179, 5.488, 17.57], [1.281, 4.174, 12.875], [5.743, 0.272, 19.832], [1.532, 6.774, 11.793], [2.361, 6.233, 18.867]]}, "run_times": ["melt and quench of 2 cells with the learned potential PET-MAD, 64 runs (172 atoms): 2,129 to 6,232 s each on 4 vCPUs (AMD EPYC, Intel Xeon).", "r²SCAN relaxation, 128 runs (172 atoms): 163 to 1,168 s each on 16 vCPUs (AMD EPYC, Intel Xeon).", "HSE06 single point, 4 runs (172 atoms): 788 to 1,011 s each on 16 vCPUs (AMD EPYC)."]}